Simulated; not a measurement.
{"series": "Si(CH3)3* → Si(CH3)2* + CH3*, on the clean faces of conductors", "what_changes": "the face", "about": "These values are gathered from the members' own records, and the series may have further members that aren't given here. A pair of members is compared in the methods that have both. The methods disagree on it if two put it in opposite orders, each by more than any stated margin, and it's otherwise too close to tell if one is within that margin. Signs are counted likewise. A percentage is null where the mean size is within the margin. Agreement between methods doesn't show that they're right.", "quantities": [{"quantity": "the reaction's energy, in eV", "methods_and_checks": ["Plane-wave PAW DFT. rev-vdW-DF2 made the structures and vibrations, from starts that learned potentials proposed, and r²SCAN+rVV10, optB88-vdW and RPBE are single points on those structures. optB88-vdW is close kin to rev-vdW-DF2, so their agreement shows little, and RPBE has no dispersion, so it binds large fragments too weakly. A star marks what is adsorbed. Each fragment is alone in its cell on a clean face, where a film that grows is crowded and rough. Energies are electronic, with no zero-point energy unless they say so. Against 9 binding energies of H, O and small molecules on Ru, Rh and Ir, derived from measurements, the mean absolute error was 0.33 eV (29% of the mean size) in rev-vdW-DF2, 0.49 (43%) in r²SCAN+rVV10, 0.33 (29%) in optB88-vdW and 0.29 (25%) in RPBE. In rev-vdW-DF2, all of them were too strong. RPBE's error is mostly that of NH₃ and two alkanes, which it binds too weakly or not at all. In rev-vdW-DF2, 7 differences between them of over 0.2 eV (0.61 on average) were 25% off, and 100% had the right sign. So rev-vdW-DF2 missed our pass mark (0.2 eV and 25%, with differences under 50% off and 85% right in sign). Trends between faces are barely tested. No measured case had a halogen, a precursor or a large ligand, or was on Mo or a compound."], "members": [{"member": "Co(0001)", "rev-vdW-DF2": -0.15, "r²SCAN+rVV10": -0.07, "optB88-vdW": -0.03, "RPBE": 0.07}, {"member": "Cu(111)", "rev-vdW-DF2": 0.82, "r²SCAN+rVV10": 0.7, "optB88-vdW": 0.91, "RPBE": 0.92}, {"member": "Ir(111)", "rev-vdW-DF2": -0.51, "r²SCAN+rVV10": -0.58, "optB88-vdW": -0.41, "RPBE": -0.42}, {"member": "Mo(110)", "rev-vdW-DF2": -0.39, "r²SCAN+rVV10": -0.43, "optB88-vdW": -0.31, "RPBE": -0.32}, {"member": "Ni(111)", "rev-vdW-DF2": -0.22, "r²SCAN+rVV10": -0.27, "optB88-vdW": -0.11, "RPBE": -0.02}, {"member": "Pt(111)", "rev-vdW-DF2": -0.58, "r²SCAN+rVV10": -0.69, "optB88-vdW": -0.5, "RPBE": -0.48}, {"member": "Ru(0001)", "rev-vdW-DF2": -0.53, "r²SCAN+rVV10": -0.56, "optB88-vdW": -0.43, "RPBE": -0.43}, {"member": "W(110)", "rev-vdW-DF2": -0.51, "r²SCAN+rVV10": -0.62, "optB88-vdW": -0.41, "RPBE": -0.45}, {"member": "η₂-CuAl(001)", "rev-vdW-DF2": -0.08, "r²SCAN+rVV10": 0.06, "optB88-vdW": -0.14, "RPBE": -0.07}, {"member": "θ-CuAl₂(001)", "rev-vdW-DF2": -0.05, "r²SCAN+rVV10": -0.13, "optB88-vdW": -0.08, "RPBE": -0.05}, {"member": "θ-CuAl₂(101)", "rev-vdW-DF2": 0.27, "r²SCAN+rVV10": 0.13, "optB88-vdW": 0.27, "RPBE": 0.32}], "agreement": {"margin": 0.05, "all methods but RPBE": {"on_each_member's_sign": {"agree": 8, "disagree": 1, "too_close_to_tell": 2}, "on_each_pair's_order": {"agree": 46, "disagree": 3, "too_close_to_tell": 6}}, "all methods": {"on_each_member's_sign": {"agree": 7, "disagree": 2, "too_close_to_tell": 2}, "on_each_pair's_order": {"agree": 45, "disagree": 3, "too_close_to_tell": 7}}, "r²SCAN+rVV10 against rev-vdW-DF2": {"on_each_member's_sign": {"agree": 9, "disagree": 1, "too_close_to_tell": 1}, "on_each_pair's_order": {"agree": 49, "disagree": 1, "too_close_to_tell": 5}, "mean_difference": -0.0482, "mean_absolute_difference_as_percent_of_the_mean_size": 23.6, "mean_absolute_difference_in_changes_between_members_as_percent_of_their_mean_size": 20.6}, "optB88-vdW against rev-vdW-DF2": {"on_each_member's_sign": {"agree": 9, "disagree": 0, "too_close_to_tell": 2}, "on_each_pair's_order": {"agree": 46, "disagree": 1, "too_close_to_tell": 8}, "mean_difference": 0.0627, "mean_absolute_difference_as_percent_of_the_mean_size": 21.2, "mean_absolute_difference_in_changes_between_members_as_percent_of_their_mean_size": 14.4}, "RPBE against rev-vdW-DF2": {"on_each_member's_sign": {"agree": 8, "disagree": 1, "too_close_to_tell": 2}, "on_each_pair's_order": {"agree": 45, "disagree": 2, "too_close_to_tell": 8}, "mean_difference": 0.0909, "mean_absolute_difference_as_percent_of_the_mean_size": 24.3, "mean_absolute_difference_in_changes_between_members_as_percent_of_their_mean_size": 16.7}}}, {"quantity": "the barrier, as the rise from the reactants to the highest of them, the top and the products, in eV", "methods_and_checks": ["Plane-wave PAW DFT. rev-vdW-DF2 made the structures and vibrations, from starts that learned potentials proposed, and r²SCAN+rVV10, optB88-vdW and RPBE are single points on those structures. optB88-vdW is close kin to rev-vdW-DF2, so their agreement shows little, and RPBE has no dispersion, so it binds large fragments too weakly. A star marks what is adsorbed. Each fragment is alone in its cell on a clean face, where a film that grows is crowded and rough. Energies are electronic, with no zero-point energy unless they say so. Against 15 barriers of small molecules on Ru, Rh, Ir and NiAl, derived from measurements (three are those of functionals that match molecular beams, one of them RPBE), the mean absolute error was 0.41 eV (46% of the mean size) in rev-vdW-DF2, 0.50 (55%) in r²SCAN+rVV10, 0.35 (39%) in optB88-vdW and 0.16 (18%) in RPBE. On average rev-vdW-DF2 put the 7 from the gas 0.56 eV (77%) too low, the 5 splittings on the surface 0.29 eV (31%) too low and the 3 recombinations 0.28 eV (22%) too high. In rev-vdW-DF2, 29 differences between them of over 0.2 eV (0.87 on average) were 58% off, and 86% had the right sign. So rev-vdW-DF2 missed our pass mark (0.2 eV and 25%, with differences under 50% off and 85% right in sign). RPBE met it. Trends between faces are barely tested. No measured case had a halogen, a precursor or a large ligand, or was on Mo or a silicide."], "members": [{"member": "Co(0001)", "rev-vdW-DF2": 0.39, "r²SCAN+rVV10": 0.48, "optB88-vdW": 0.47, "RPBE": 0.61}, {"member": "Cu(111)", "note": "On the lowest proposed path DFT couldn't converge this step's saddle, so the barrier is only an estimate, which may be too high or too low.", "rev-vdW-DF2": 1.09, "r²SCAN+rVV10": 1.07, "optB88-vdW": 1.15, "RPBE": 1.24}, {"member": "Ir(111)", "rev-vdW-DF2": 0.27, "r²SCAN+rVV10": 0.2, "optB88-vdW": 0.39, "RPBE": 0.45}, {"member": "Mo(110)", "rev-vdW-DF2": 0.49, "r²SCAN+rVV10": 0.5, "optB88-vdW": 0.55, "RPBE": 0.61}, {"member": "Ni(111)", "rev-vdW-DF2": 0.32, "r²SCAN+rVV10": 0.3, "optB88-vdW": 0.38, "RPBE": 0.49}, {"member": "Pt(111)", "rev-vdW-DF2": 0.41, "r²SCAN+rVV10": 0.34, "optB88-vdW": 0.53, "RPBE": 0.6}, {"member": "Ru(0001)", "rev-vdW-DF2": 0.17, "r²SCAN+rVV10": 0.16, "optB88-vdW": 0.19, "RPBE": 0.22}, {"member": "W(110)", "rev-vdW-DF2": 0.48, "r²SCAN+rVV10": 0.51, "optB88-vdW": 0.5, "RPBE": 0.51}, {"member": "η₂-CuAl(001)", "rev-vdW-DF2": 0.86, "r²SCAN+rVV10": 0.81, "optB88-vdW": 0.93, "RPBE": 1.0}, {"member": "θ-CuAl₂(001)", "rev-vdW-DF2": 0.96, "r²SCAN+rVV10": 0.98, "optB88-vdW": 1.0, "RPBE": 1.08}, {"member": "θ-CuAl₂(101)", "rev-vdW-DF2": 0.73, "r²SCAN+rVV10": 0.54, "optB88-vdW": 0.78, "RPBE": 0.9}], "agreement": {"margin": 0.05, "all methods but RPBE": {"on_each_member's_sign": {"agree": 11, "disagree": 0}, "on_each_pair's_order": {"agree": 44, "disagree": 1, "too_close_to_tell": 10}}, "all methods": {"on_each_member's_sign": {"agree": 11, "disagree": 0}, "on_each_pair's_order": {"agree": 43, "disagree": 3, "too_close_to_tell": 9}}, "r²SCAN+rVV10 against rev-vdW-DF2": {"on_each_member's_sign": {"agree": 11, "disagree": 0}, "on_each_pair's_order": {"agree": 46, "disagree": 0, "too_close_to_tell": 9}, "mean_difference": -0.0255, "mean_absolute_difference_as_percent_of_the_mean_size": 9.4, "mean_absolute_difference_in_changes_between_members_as_percent_of_their_mean_size": 22.6}, "optB88-vdW against rev-vdW-DF2": {"on_each_member's_sign": {"agree": 11, "disagree": 0}, "on_each_pair's_order": {"agree": 49, "disagree": 0, "too_close_to_tell": 6}, "mean_difference": 0.0636, "mean_absolute_difference_as_percent_of_the_mean_size": 11.3, "mean_absolute_difference_in_changes_between_members_as_percent_of_their_mean_size": 10.9}, "RPBE against rev-vdW-DF2": {"on_each_member's_sign": {"agree": 11, "disagree": 0}, "on_each_pair's_order": {"agree": 47, "disagree": 2, "too_close_to_tell": 6}, "mean_difference": 0.14, "mean_absolute_difference_as_percent_of_the_mean_size": 25.0, "mean_absolute_difference_in_changes_between_members_as_percent_of_their_mean_size": 18.7}}}]}